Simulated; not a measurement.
{"material": "amorphous Si₅₄B₄₀Li₆ oxide", "nominal_atomic_percent": {"B": 14.76, "Li": 2.21, "O": 63.1, "Si": 19.93}, "how_its_cells_were_made": "The learned potential PET-MAD-S 1.6 cooled 6 melts of about 100 atoms (starting temperature 4100 to 4500 K) at 110 to 120 K/ps, with its pressure corrected to DFT's, to 45% of their starting temperature, and then to 300 K in a few ps. VASP, in r²SCAN+rVV10 without spin, then relaxed each glass's atoms and volume at 0 K. Springs kept the hot anions from pairing. So fast a quench leaves more disorder than a real glass has, and the composition may really crystallise or unmix.", "cell": "Number 6 of 6. One cell's values scatter about the glass's.", "atoms_in_the_cell": {"B": 16, "Li": 2, "O": 65, "Si": 20}, "structure": {"method": "A learned potential's quench, last relaxed in r²SCAN+rVV10 by our DFT code.", "cubic_cell_side_angstrom": 11.151, "positions_angstrom": {"B": [[8.04, 5.16, 10.1], [6.68, 6.51, 6.99], [6.88, 0.29, 0.94], [11.1, 9.18, 0.64], [1.67, 10.61, 8.36], [8.05, 2.67, 4.71], [2.95, 8.96, 7.58], [5.52, 1.74, 9.15], [8.23, 4.24, 2.7], [2.77, 0.88, 1.5], [3.49, 3.58, 5.19], [7.29, 9.93, 7.43], [2.39, 7.5, 5.8], [3.14, 4.12, 7.64], [1.55, 5.74, 0.57], [6.73, 10.63, 9.74]], "Li": [[8.09, 8.09, 10.07], [3.34, 1.12, 6.75]], "O": [[6.01, 9.46, 6.85], [8.47, 6.38, 10.21], [9.26, 2.06, 4.68], [10.09, 7.41, 5.78], [5.81, 2.28, 7.93], [10.48, 9.9, 1.6], [3.66, 8.08, 8.3], [5.18, 3.83, 1.22], [8.37, 9.25, 6.77], [3.17, 8.83, 2.63], [10.15, 10.85, 3.94], [3.01, 2.67, 4.29], [7.16, 10.59, 11.05], [4.14, 6.17, 9.97], [6.14, 6.12, 5.78], [2.74, 6.18, 1.09], [3.79, 8.4, 0.18], [8.51, 8.97, 3.13], [7.51, 0.03, 2.13], [3.46, 1.97, 1.08], [4.87, 7.03, 3.66], [4.44, 9.52, 4.72], [5.15, 0.65, 6.0], [0.47, 5.49, 1.36], [5.87, 9.16, 2.53], [1.26, 8.8, 0.73], [1.47, 6.86, 5.05], [7.46, 0.24, 7.2], [1.07, 0.68, 8.17], [10.35, 0.31, 6.42], [10.05, 8.06, 8.29], [2.11, 8.6, 6.56], [7.13, 2.44, 5.7], [9.92, 2.16, 8.19], [8.02, 6.65, 7.12], [5.8, 0.42, 9.37], [7.26, 9.69, 8.91], [0.68, 1.59, 4.75], [3.67, 7.06, 5.84], [5.4, 6.44, 1.03], [8.66, 4.07, 9.43], [4.16, 4.68, 4.75], [11.04, 8.33, 3.56], [2.38, 3.69, 8.68], [9.53, 4.06, 2.28], [6.86, 10.5, 4.54], [6.05, 1.36, 0.9], [0.11, 3.26, 10.18], [9.96, 10.72, 8.9], [2.96, 10.83, 0.88], [1.89, 1.03, 2.53], [0.88, 3.51, 2.96], [10.71, 5.7, 3.84], [3.25, 3.26, 6.53], [3.71, 5.34, 7.6], [7.41, 5.09, 2.04], [7.69, 3.6, 3.78], [1.46, 5.57, 10.36], [6.83, 4.69, 10.64], [5.89, 6.7, 8.08], [11.09, 4.64, 8.25], [1.07, 9.53, 8.95], [4.85, 2.51, 10.04], [10.37, 8.84, 10.69], [2.93, 10.36, 7.86]], "Si": [[6.24, 5.04, 0.93], [4.9, 2.42, 0.51], [10.98, 4.69, 2.6], [2.76, 9.24, 1.12], [4.33, 6.6, 8.44], [1.61, 2.23, 3.6], [5.61, 10.27, 5.54], [10.05, 9.51, 3.09], [6.47, 1.4, 6.72], [10.56, 0.73, 7.94], [10.08, 3.55, 9.01], [9.1, 7.85, 6.97], [4.02, 6.8, 0.28], [10.62, 9.26, 9.16], [4.59, 8.6, 3.37], [11.08, 7.08, 4.58], [10.36, 0.92, 4.94], [4.73, 6.16, 5.01], [1.08, 4.34, 9.4], [7.2, 9.92, 3.07]]}}, "density": {"method": "The volume that VASP's r²SCAN+rVV10 gave after the learned potential's quench.", "known_error": "It was 4% from the measured density (root mean square) in 45 oxide glasses and dense films.", "g_per_cm3": 2.14}, "thermal_conductivity": {"method": "Calculated by the harmonic theory of Allen and Feldman, in r²SCAN+rVV10 without spin, by our plane-wave PAW DFT code. That relaxed the cell's atoms again at its volume, to 0.003 eV/Å, and found its force constants by perturbation theory, at 500 eV and Γ. They were interpolated to 4×4×4 wavevectors, with the long-ranged forces of the Born charges. A mode's diffusivity sums its couplings to the others by the heat flux, and we gave that sum's delta function a Gaussian's standard deviation of 1.7 meV, which is four spacings of the lower half of the modes. The modes have Bose–Einstein statistics, and the structure is frozen at every temperature. Anharmonicity, the long free paths of sound waves, any electrons' heat and a film's interfaces are left out.", "known_error": "It usually reads low, and it failed its check on films. For about 55 bulk oxide glasses at room temperature, it gave a median 0.8 of the measured value, and 0.65 to 1.1 for eight in ten. About a quarter of those were measured as diffusivities, which we multiplied by our own heat capacities. For 19 oxide and nitride films the median was 0.8 too, but that range was 0.5 to 1.6, and it predicted the changes between one laboratory's films no better than assuming none. In–Zn and In–Ga–Zn oxides read 0.45 to 0.75, and no oxide of Hf or Zr could be checked. Other temperatures are nearly unchecked, and the cold values can be much lower still, as Si₃N₄'s was at 100 K.", "cautions": ["Some of these results are doubtful; see the notes after them."], "at_300_k_w_per_m_k": 0.803, "along_x_y_and_z_at_300_k_w_per_m_k": [0.77, 0.703, 0.937], "by_temperature_w_per_m_k": {"100 K": 0.417, "150 K": 0.563, "200 K": 0.666, "250 K": 0.744, "300 K": 0.803, "400 K": 0.89, "500 K": 0.948, "600 K": 0.989}, "notes_on_the_results": {"cautions": ["In this cell, some interpolated modes away from Γ are imaginary, and are left out."]}}, "dielectric_response": {"method": "Perturbation theory in r²SCAN+rVV10 by our DFT code, on a shifted 2×2×2 mesh, with the ions' part from the harmonic modes at Γ. One soft mode can dominate that part in a cell.", "known_error": "These weren't themselves checked against measurements. In 356 oxide cells both constants were a median 2% above those of a method in VASP, whose static constant erred by about 25% against measured oxides. That one was 1.6 to 1.8 times too high for five of nine films with much La or Zr, and only 0.4 to 0.6 of the four highest measured constants, those of Nb₂O₅, SrTa₂O₆, LaLuO₃ and a bismuth borate.", "electronic_dielectric_constant": 2.19, "static_dielectric_constant": 4.33, "mean_born_charges_e": {"B": 2.25, "Li": 1.15, "O": -1.58, "Si": 3.23}}, "run_times": ["r²SCAN+rVV10 relaxation, perturbation theory with a field and Allen–Feldman sums in our DFT code (103 atoms): 416 s on 16 vCPUs (AMD EPYC)."]}